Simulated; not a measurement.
{"formula": "MgZrN2", "space_group": "I4_1/amd", "property": "dielectric response", "method": {"name": "r²SCAN perturbation theory, at 0 K", "program": "dft", "known_error": "In our tests against measurements, in r²SCAN, electronic permittivities over 5, in transition metals' compounds, were typically 16% too high (12 crystals), and static ones over 40 were from 6 to 130% too high, the largest worst (8, mostly measured at room temperature)."}, "notes": ["In our tests on crystals that have gaps under 1.5 eV and no Pb or Bi, the electronic permittivity was up to 40% off.", "The indices and the reflectance, at normal incidence, hold well below the gap and above the vibrations, and the polarisability is by Clausius and Mossotti's relation. A single permittivity is a mean over directions, and the single index and the reflectance follow from the mean electronic permittivity. The principal indices are listed lowest first, and the birefringence is their spread.", "Tensors have x along a and y in the plane of a and b, and a Born tensor is that of the atom at its site's listed position, with a row for each direction of the field.", "The listed frequencies are harmonic, at Γ and transverse, with each degenerate set given once. Stability away from Γ wasn't calculated."], "values": {"static_permittivity": 51.2, "electronic_permittivity": 8.04, "ionic_permittivity": 43.1, "refractive_index": 2.84, "principal_refractive_indices": [2.752, 2.877, 2.877], "birefringence": 0.124, "reflectance_below_the_gap": 0.229, "electronic_polarisability_Å3_per_formula_unit": 7.66, "static_permittivity_tensor": [[55.8, 0, 0], [0, 55.8, 0], [0, 0, 41.9]], "electronic_permittivity_tensor": [[8.28, 0, 0], [0, 8.28, 0], [0, 0, 7.57]], "born_charges_e": [{"site": "Mg", "mean": 2.01, "tensor": [[1.89, 0, 0], [0, 1.89, 0], [0, 0, 2.25]]}, {"site": "Zr", "mean": 5.79, "tensor": [[6.15, 0, 0], [0, 6.15, 0], [0, 0, 5.06]]}, {"site": "N", "mean": -3.9, "tensor": [[-5.34, 0, 0], [0, -2.7, 0], [0, 0, -3.65]]}], "infrared_active_frequencies_cm-1": [205, 221, 324, 359, 512], "permittivity_that_each_adds": [5.43, 24.3, 6.01, 6.67, 0.7], "other_optical_frequencies_cm-1": [175, 236, 290, 320, 392, 519, 520, 534, 557], "highest_polar_longitudinal_frequency_cm-1": 717}, "structure": {"origin_choice": 2, "cell": {"a": 4.457, "c": 9.209}, "sites": [["Mg", "4a", 0, 0.75, 0.125], ["Zr", "4b", 0, 0.25, 0.375], ["N", "8e", 0, 0.25, 0.1347]], "relaxed_in": "r²SCAN", "starting_structure": "a calculated one from the Materials Project"}, "ground_state": {"method": "r²SCAN", "program": "dft", "energy_above_hull_meV_per_atom": 0, "magnetic_order": "none"}, "notes_on_the_results": {"notes": ["Of the 43.1 that the ions add to the mean permittivity, 24.3 comes from the vibration at 221 cm⁻¹ (kinetic energy 48% N, 35% Zr and 17% Mg), 6.67 from that at 359 cm⁻¹ (66% Mg and 33% N) and 6.01 from that at 324 cm⁻¹ (66% N and 30% Zr). The lowest vibration that adds 0.1 or more is at 205 cm⁻¹ (79% Mg and 14% N), and adds 5.43. The polar vibrations' mean frequency, weighted by what each adds and taken over inverse squares, is 242 cm⁻¹.", "The lowest optical vibration's kinetic energy is 98% Zr, and the highest one's 94% N.", "The structure's symmetry forbids piezoelectricity.", "The remaining notes are on the crystal's structure and ground state.", "At its size, the gap in r²SCAN is typically 20 to 40% too narrow, by our tests, and can be under half the real one."]}, "run_times": {"this_property": ["r²SCAN DFPT Γ-point phonons, permittivity and Born charges with their ground state (8 atoms, 245 k-points, 480-point k-mesh for the field's response in a reduced basis): 96 s on 16 vCPUs (AMD EPYC)."]}}